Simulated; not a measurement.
{"material": "amorphous SiO₂/largely crystalline HfO₂ with an oxide layer of Ti, at 10.9×10¹⁴ cations/cm²", "family": "thinner and thicker dipole layers between amorphous silica and largely crystalline hafnia", "design": {"dopant": "Ti", "codopant": null, "share": 50, "cations": 12}, "added_cations_1e14_per_cm2": {"Ti": 10.88}, "method": "Learned potentials made this structure. NEP89 quenched the two films, and PET-MAD relaxed them, and then, with every mass set to 25 u, melted the middle of the stack at 5000 K, held it at 3200 K for 4.5 ps, cooled it to 1400 K in 9 ps and then to 100 K, and relaxed it. r²SCAN at 500 eV (PAW, Γ point, dipole correction) then relaxed it for up to 12 steps, towards 0.12 eV/Å. Atoms tagged 0 stayed where the potentials put them, and those tagged 2 moved as one body. The undoped stacks' and crystalline oxides' values were calculated beforehand in the DFT code, with the same PAW files. A threshold shift is the vacuum step of a blank, which is the same stack with a layer of HfO₂, less this stack's. The blank's layer has as many cations as this one. What HSE06 adds to the blank is taken from a blank with eight. No cell was tested for whether bonds still join the silica to the hafnia.", "check_against_measurements": "At this dose the method failed its check. With La, Al and Y, mean shifts from the blank were 0.37 V off, where predicting no shift gives 0.29, though the three came out in the measured order. From the stack with no layer, which wasn't the check's zero, they were 0.20 V off. The measured values were interpolated or scaled from other doses, and the other elements and quantities are unchecked at this one. Measured with Ti alone, in other stacks: about +0.25 V for 1 nm of its oxide (Maeng et al., Applied Physics Letters 96, 082905, 2010).", "limits": "There is no silicon channel, gate metal or fixed charge, and the layer was put at the interface by hand. The potentials have no explicit long-range electrostatics. PET-MAD's energies favour large dipoles more than r²SCAN's do, so it probably exaggerates differences between layers. The slab's free faces can set its gap. The melt's height is fixed by an assumed volume for each oxide, which the added thickness mostly repeats.", "note": "This is one small glass. Its step scatters from glass to glass by 0.6 to 1.2 V, depending on the layer, so only the mean of many is a prediction. A state's shares are as the DFT code divides it among the atoms, and another division would give other shares.", "zero_of_the_shifts": "The blank only adds HfO₂ to HfO₂, which should shift nothing, yet its vacuum step lies 0.41 ± 0.05 V from that of the stack with no layer, for an unknown cause. So the zero of these shifts is unsure by about that much, and those from the blank were mostly more negative than the measured ones. This layer's mean shift is negative from the blank and positive from the stack with no layer, so the calculation doesn't show which way it moves a threshold.", "threshold_shift_of_all_cells_V": {"mean": -0.198, "standard_error": 0.073, "cells": 126, "mean_from_the_stack_with_no_layer": 0.211}, "r2SCAN": {"vacuum_step_hafnia_less_silica_eV": -1.55, "slab_gap_eV": 3.144, "highest_filled_state_shares": {"O": 0.94, "Si": 0.01, "Hf": 0.02, "Ti": 0.04}, "lowest_empty_state_shares": {"O": 0.23, "Si": 0.01, "Hf": 0.01, "Ti": 0.76}, "threshold_shift_V": 0.204, "largest_force_left_eV_per_angstrom": 0.074, "dopants": {"Ti": {"effective_coordination_number": 4.39, "oxygen_bond_angstrom": 1.869, "share_of_its_oxygens_on_Si": 0.37, "share_of_its_oxygens_on_Hf": 0.59}}, "Si_O_Si_bridges": 38, "oxygens_on_one_Si": 20, "O_O_bonds": 0}, "HSE06_on_that_structure": {"vacuum_step_hafnia_less_silica_eV": -1.65, "slab_gap_eV": 4.352}, "structure_from_the_learned_potentials": {"cell_angstrom": [10.5, 10.5, 30.0], "elements": "O Si Si Si O O O Si O O O O O O O Si O O Si Si O O Si O O Si O O Si O Si O Si O Si O O O Si O O O O O Si Si O O O Si O O O O Si O O Si O O O O O Si O Si O Si Si Si O O O O Hf O O O Hf Hf O Hf O Hf Hf O O Hf O O O O Hf O O O O Hf Hf O O O Hf O O Hf O O O O Hf O Hf Hf O O Hf Hf Hf O O O O O O O O O Hf O O Hf Hf Hf Hf O O O O Hf O O O O O O Ti Ti O O O Ti O O O Ti Ti O O O Ti O O Ti O Ti Ti O Ti O Ti O O O O O O O O Ti", "tags": "000101011001010100111011011100010111100000010000100101010111101011000101121212111112222212121112122222221121222112121211212212111121221211222111111111111111111111111111111111111111", "positions_angstrom": [[7.743, 0.365, 5.516], [9.655, 6.299, 8.135], [7.18, 1.645, 6.391], [3.67, 5.297, 13.11], [1.966, 5.513, 5.718], [2.623, 3.826, 9.642], [10.245, 7.582, 7.35], [2.105, 9.222, 10.274], [1.73, 0.216, 10.836], [6.762, 8.245, 5.321], [7.498, 1.3, 7.969], [9.638, 0.401, 10.406], [8.402, 5.485, 7.484], [7.851, 0.222, 12.533], [0.429, 5.288, 8.056], [9.389, 6.852, 14.067], [3.124, 0.401, 6.742], [3.268, 7.054, 7.48], [0.136, 9.767, 17.542], [2.017, 4.902, 10.666], [4.842, 4.19, 13.299], [9.973, 4.476, 5.764], [3.915, 7.085, 10.769], [4.299, 6.521, 12.234], [5.882, 6.712, 7.309], [4.91, 2.668, 13.758], [8.002, 7.58, 14.582], [7.177, 10.104, 10.076], [1.796, 0.036, 7.612], [5.55, 1.588, 6.192], [4.544, 6.226, 8.067], [0.89, 8.238, 10.732], [3.195, 3.532, 8.159], [9.187, 6.732, 9.6], [6.643, 0.517, 13.679], [10.442, 8.06, 13.702], [1.839, 3.44, 15.258], [1.057, 1.199, 8.507], [6.973, 10.341, 8.518], [4.412, 6.795, 5.182], [4.245, 4.676, 7.684], [9.366, 8.758, 5.33], [4.045, 2.17, 8.267], [9.344, 6.03, 12.611], [7.913, 9.271, 5.911], [8.308, 4.665, 6.087], [7.144, 5.593, 5.283], [2.264, 9.379, 8.658], [6.0, 1.821, 12.908], [2.872, 6.86, 5.902], [5.365, 10.351, 8.16], [4.944, 6.64, 9.601], [7.734, 9.245, 7.559], [3.53, 8.657, 10.829], [6.051, 6.814, 5.697], [0.472, 2.601, 10.759], [7.751, 3.126, 6.061], [7.026, 7.051, 15.803], [7.783, 0.878, 14.832], [2.587, 6.333, 10.25], [7.187, 5.448, 15.711], [1.903, 3.441, 7.147], [9.864, 2.776, 16.451], [0.908, 4.65, 6.624], [0.428, 5.21, 10.802], [8.418, 10.089, 11.111], [0.64, 10.018, 6.641], [0.274, 8.526, 6.15], [4.538, 0.976, 7.31], [0.582, 1.131, 10.099], [1.712, 7.989, 5.512], [8.793, 8.579, 11.473], [8.736, 0.474, 21.045], [2.101, 5.786, 22.997], [9.652, 2.304, 20.607], [10.074, 2.291, 22.79], [6.273, 1.169, 17.412], [2.102, 9.287, 23.0], [4.531, 2.385, 20.749], [4.714, 5.752, 20.638], [8.59, 7.33, 20.507], [9.794, 5.769, 20.756], [3.035, 5.722, 14.507], [3.567, 9.285, 24.397], [6.232, 0.542, 23.295], [7.347, 2.294, 22.998], [4.819, 5.792, 22.813], [6.232, 7.54, 23.295], [0.392, 2.504, 19.093], [4.862, 0.539, 24.77], [3.159, 5.615, 19.306], [7.677, 4.042, 24.814], [9.721, 9.139, 20.642], [5.984, 3.989, 21.161], [5.403, 3.008, 18.963], [7.344, 9.292, 23.0], [5.44, 7.37, 15.659], [3.567, 2.285, 24.397], [8.824, 2.291, 24.378], [10.116, 7.541, 24.745], [7.676, 0.543, 24.813], [10.072, 5.79, 22.79], [3.566, 5.786, 24.395], [4.819, 9.291, 22.814], [0.661, 7.578, 21.117], [1.916, 4.041, 19.654], [2.419, 7.535, 24.813], [8.208, 9.398, 19.311], [2.419, 4.036, 24.813], [4.862, 7.537, 24.77], [0.987, 0.536, 23.278], [6.492, 5.658, 19.288], [1.995, 7.304, 19.427], [0.987, 4.036, 23.275], [1.794, 4.1, 17.594], [2.419, 0.535, 24.818], [8.1, 1.63, 16.83], [8.824, 5.79, 24.377], [1.195, 2.276, 17.064], [0.577, 3.99, 21.212], [10.117, 4.037, 24.746], [8.547, 2.822, 11.913], [10.114, 0.54, 24.746], [4.862, 4.039, 24.771], [4.312, 4.362, 16.72], [4.82, 2.292, 22.814], [6.106, 0.891, 21.16], [5.834, 9.617, 19.386], [4.403, 9.09, 20.71], [5.9, 7.54, 21.137], [2.102, 2.284, 22.999], [6.911, 7.792, 19.163], [0.986, 7.537, 23.275], [8.823, 9.29, 24.378], [3.679, 0.145, 15.192], [7.346, 5.791, 22.998], [8.622, 4.138, 20.387], [7.476, 7.596, 17.265], [7.677, 7.54, 24.812], [6.232, 4.041, 23.296], [10.072, 9.29, 22.79], [8.222, 3.287, 14.561], [2.752, 9.257, 19.424], [5.405, 2.414, 15.266], [4.835, 7.505, 18.673], [0.448, 9.062, 16.135], [1.571, 2.212, 14.036], [2.783, 5.053, 16.253], [2.444, 9.509, 14.064], [0.752, 0.416, 20.976], [3.424, 1.89, 13.657], [7.044, 3.937, 19.232], [0.213, 8.736, 18.816], [0.049, 3.224, 13.359], [3.449, 1.632, 16.794], [2.131, 0.507, 19.752], [7.227, 0.42, 19.79], [3.81, 9.419, 16.677], [9.307, 0.167, 17.339], [1.534, 0.942, 15.374], [9.944, 7.221, 11.16], [3.422, 4.036, 21.113], [2.892, 2.2, 19.378], [0.711, 9.616, 14.404], [3.335, 7.367, 21.007], [4.948, 2.53, 17.077], [4.232, 7.731, 16.974], [2.532, 4.531, 12.181], [8.656, 4.426, 15.853], [0.587, 5.763, 19.277], [10.009, 3.842, 11.766], [1.296, 0.366, 17.961], [8.064, 1.982, 19.19], [5.429, 10.157, 14.24], [3.561, 0.488, 20.998], [10.45, 0.745, 13.549], [9.803, 5.752, 15.209], [2.63, 6.802, 17.088], [7.654, 3.68, 17.442], [8.955, 1.947, 13.495]]}, "structure_after_r2SCAN": {"cell_angstrom": [10.5, 10.5, 30.0], "elements": "O Si Si Si O O O Si O O O O O O O Si O O Si Si O O Si O O Si O O Si O Si O Si O Si O O O Si O O O O O Si Si O O O Si O O O O Si O O Si O O O O O Si O Si O Si Si Si O O O O Hf O O O Hf Hf O Hf O Hf Hf O O Hf O O O O Hf O O O O Hf Hf O O O Hf O O Hf O O O O Hf O Hf Hf O O Hf Hf Hf O O O O O O O O O Hf O O Hf Hf Hf Hf O O O O Hf O O O O O O Ti Ti O O O Ti O O O Ti Ti O O O Ti O O Ti O Ti Ti O Ti O Ti O O O O O O O O Ti", "tags": "000101011001010100111011011100010111100000010000100101010111101011000101121212111112222212121112122222221121222112121211212212111121221211222111111111111111111111111111111111111111", "positions_angstrom": [[7.743, 0.365, 5.516], [9.655, 6.299, 8.135], [7.18, 1.645, 6.391], [3.798, 5.237, 13.083], [1.966, 5.513, 5.718], [2.658, 3.823, 9.653], [10.245, 7.582, 7.35], [2.137, 9.21, 10.274], [1.789, 0.207, 10.841], [6.762, 8.245, 5.321], [7.498, 1.3, 7.969], [9.707, 0.349, 10.4], [8.402, 5.485, 7.484], [8.008, 0.156, 12.527], [0.429, 5.288, 8.056], [9.606, 6.742, 14.094], [3.124, 0.401, 6.742], [3.268, 7.054, 7.48], [0.409, 9.57, 17.54], [2.068, 4.898, 10.68], [4.949, 4.092, 13.11], [9.973, 4.476, 5.764], [3.957, 7.082, 10.777], [4.372, 6.502, 12.228], [5.882, 6.712, 7.309], [5.053, 2.6, 13.667], [8.239, 7.464, 14.651], [7.231, 10.089, 10.07], [1.796, 0.036, 7.612], [5.55, 1.588, 6.192], [4.544, 6.226, 8.067], [0.929, 8.22, 10.728], [3.195, 3.532, 8.159], [9.216, 6.698, 9.616], [6.82, 0.448, 13.681], [10.647, 7.942, 13.688], [2.098, 3.327, 15.26], [1.057, 1.199, 8.507], [6.973, 10.341, 8.518], [4.412, 6.795, 5.182], [4.245, 4.676, 7.684], [9.366, 8.758, 5.33], [4.045, 2.17, 8.267], [9.471, 5.95, 12.64], [7.913, 9.271, 5.911], [8.308, 4.665, 6.087], [7.144, 5.593, 5.283], [2.264, 9.379, 8.658], [6.164, 1.726, 12.884], [2.872, 6.86, 5.902], [5.365, 10.351, 8.16], [4.965, 6.642, 9.591], [7.734, 9.245, 7.559], [3.562, 8.651, 10.833], [6.051, 6.814, 5.697], [0.532, 2.576, 10.765], [7.751, 3.126, 6.061], [7.288, 6.893, 15.86], [7.981, 0.77, 14.822], [2.626, 6.331, 10.264], [7.45, 5.288, 15.749], [1.903, 3.441, 7.147], [10.151, 2.599, 16.46], [0.908, 4.65, 6.624], [0.477, 5.174, 10.798], [8.491, 10.023, 11.083], [0.64, 10.018, 6.641], [0.274, 8.526, 6.15], [4.538, 0.976, 7.31], [0.634, 1.111, 10.104], [1.712, 7.989, 5.512], [8.837, 8.511, 11.468], [9.019, 0.253, 21.122], [2.349, 5.545, 23.028], [9.934, 2.092, 20.625], [10.322, 2.05, 22.822], [6.495, 1.112, 17.194], [2.35, 9.045, 23.031], [4.802, 2.149, 20.762], [4.971, 5.514, 20.685], [8.867, 7.078, 20.522], [10.074, 5.534, 20.785], [3.307, 5.605, 14.557], [3.815, 9.044, 24.429], [6.48, 0.301, 23.327], [7.595, 2.052, 23.03], [5.067, 5.55, 22.845], [6.48, 7.299, 23.327], [0.64, 2.327, 19.097], [5.11, 0.298, 24.802], [3.456, 5.381, 19.332], [7.925, 3.801, 24.846], [10.023, 8.894, 20.665], [6.244, 3.74, 21.194], [5.673, 2.784, 18.966], [7.592, 9.051, 23.032], [5.714, 7.249, 15.714], [3.815, 2.044, 24.429], [9.072, 2.049, 24.41], [10.364, 7.3, 24.776], [7.924, 0.302, 24.844], [10.32, 5.548, 22.822], [3.814, 5.544, 24.427], [5.067, 9.05, 22.846], [0.923, 7.341, 21.142], [2.19, 3.816, 19.678], [2.667, 7.294, 24.845], [8.518, 9.168, 19.36], [2.667, 3.794, 24.845], [5.11, 7.296, 24.802], [1.235, 0.294, 23.31], [6.727, 5.441, 19.338], [2.287, 7.071, 19.414], [1.235, 3.794, 23.307], [2.091, 3.904, 17.62], [2.667, 0.294, 24.85], [8.397, 1.477, 16.852], [9.072, 5.548, 24.409], [1.474, 2.09, 17.077], [0.836, 3.744, 21.238], [10.365, 3.796, 24.778], [8.684, 2.769, 11.997], [10.362, 0.299, 24.777], [5.11, 3.798, 24.803], [4.587, 4.313, 16.795], [5.068, 2.051, 22.846], [6.363, 0.665, 21.217], [6.154, 9.415, 19.447], [4.683, 8.861, 20.725], [6.163, 7.308, 21.167], [2.35, 2.043, 23.031], [7.196, 7.572, 19.211], [1.234, 7.295, 23.307], [9.071, 9.049, 24.41], [3.869, 0.012, 15.186], [7.594, 5.55, 23.03], [8.887, 3.903, 20.408], [7.769, 7.379, 17.329], [7.925, 7.299, 24.844], [6.48, 3.8, 23.328], [10.32, 9.049, 22.822], [8.461, 3.122, 14.663], [3.043, 9.03, 19.425], [5.545, 2.474, 15.184], [5.108, 7.365, 18.686], [0.757, 8.881, 16.133], [1.771, 2.122, 14.045], [3.047, 4.924, 16.304], [2.655, 9.381, 14.034], [1.014, 0.189, 20.978], [3.591, 1.781, 13.599], [7.296, 3.729, 19.263], [0.494, 8.533, 18.819], [0.242, 3.117, 13.378], [3.699, 1.509, 16.76], [2.414, 0.264, 19.775], [7.556, 0.178, 19.912], [4.018, 9.285, 16.668], [9.564, -0.05, 17.314], [1.758, 0.806, 15.364], [10.01, 7.165, 11.167], [3.683, 3.789, 21.141], [3.156, 1.961, 19.394], [0.933, 9.485, 14.403], [3.607, 7.142, 21.016], [5.201, 2.432, 17.012], [4.479, 7.609, 17.003], [2.577, 4.548, 12.203], [8.938, 4.294, 15.893], [0.875, 5.532, 19.312], [10.124, 3.8, 11.828], [1.556, 0.177, 17.974], [8.327, 1.712, 19.186], [5.618, 10.079, 14.246], [3.83, 0.251, 21.027], [10.629, 0.614, 13.583], [10.058, 5.632, 15.214], [2.867, 6.665, 17.188], [7.99, 3.538, 17.518], [9.163, 1.806, 13.515]]}, "run_times": ["melt and quench of 2 cells with the learned potential PET-MAD, 64 runs (180 atoms): 2,387 to 5,662 s each on 4 vCPUs (AMD EPYC, Intel Xeon).", "r²SCAN relaxation, 128 runs (180 atoms): 97 to 650 s each on 16 vCPUs (AMD EPYC, Intel Xeon).", "HSE06 single point, 4 runs (180 atoms): 464 to 600 s each on 16 vCPUs (AMD EPYC)."]}